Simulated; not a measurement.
{"formula": "Cu3AsS3", "space_group": "C2/c", "property": "orbital make-up of the electronic states", "method": {"name": "r²SCAN, with Löwdin's projections of the states", "program": "our DFT code", "known_error": "In our tests on 61 crystals, our DFT code and VASP agreed within 0.05 eV on a centre and 1 point on a share nine times in ten, but another choice of orbitals often changes a share by 10 to 60% of itself, and typically moves a centre by 0.1 eV, or by 0.3 for an early metal's d and 0.7 for a metal's p."}, "notes": ["Our DFT code projects the states on free atoms' orbitals, made orthogonal by Löwdin's method, and our own script averages over energy, so counts and shares are approximate.", "A shell's centre is the mean energy of the middle 80% of its filled states, over all its element's atoms, and its marks are the means around their 10% and 90% points. Its count includes its share of the bonds, so a formally empty shell has one too.", "Energies are from the valence-band top, and states are counted down to −12 eV, or −17 for As 4s, As 4p and S 3p. A shell may have gaps between its marks, so its centre is a mean and needn't be a level. Weight in a distant band can pull a mark far out, and the centre too.", "The shares of the highest filled and the lowest empty state are means over any states that are degenerate with them. Those within 0.3 eV can differ, since a flatter band nearby can outweigh that state.", "The rest of the states lies in shells that aren't named, such as most elements' outer s, or in no orbital, as between the atoms. Most metals' empty p shells aren't projected on, so their neighbours' counts and shares take in part of that weight.", "The remaining notes are on the crystal's structure and ground state.", "r²SCAN puts Cu's and Ag's filled d levels too high, so such a compound's gap is typically 0.6 to 1.1 eV too narrow, and can close."], "caution": "The crystal's structure or ground state is in some doubt; see the notes after the results.", "values": {"filled_shells": {"Cu 3d": {"electrons_per_atom": 9.7, "centre_eV": -2.3, "lower_mark_eV": -4.1, "upper_mark_eV": -1.2}, "As 4s": {"electrons_per_atom": 1.8, "centre_eV": -11.44, "lower_mark_eV": -15.9, "upper_mark_eV": -3.1}, "As 4p": {"electrons_per_atom": 2.9, "centre_eV": null, "lower_mark_eV": null, "upper_mark_eV": -1.6}, "S 3p": {"electrons_per_atom": 4.7, "centre_eV": -4.42, "lower_mark_eV": -6.9, "upper_mark_eV": -1.0}}, "shares_within_0.3_eV_of_the_valence_band_top_percent": {"Cu 3d": 49, "S 3p": 43, "As 4p": 3, "As 4s": 1, "the rest": 5}, "shares_within_0.3_eV_of_the_conduction_band_bottom_percent": {"As 4p": 35, "S 3p": 27, "Cu 3d": 9, "As 4s": 4, "the rest": 25}, "shares_of_the_highest_filled_state_percent": {"Cu 3d": 47, "S 3p": 47, "As 4p": 1, "As 4s": 1, "the rest": 4}, "shares_of_the_lowest_empty_state_percent": {"As 4p": 38, "S 3p": 23, "Cu 3d": 8, "As 4s": 4, "the rest": 27}}, "structure": {"cell": {"a": 11.454, "b": 6.067, "c": 15.044, "beta": 108.65}, "sites": [["Cu", "8f", 0.0656, 0.1027, 0.4391], ["Cu", "8f", 0.1114, 0.0098, 0.7031], ["Cu", "8f", 0.1354, 0.4986, 0.8889], ["As", "8f", 0.1673, 0.4677, 0.067], ["S", "8f", 0.0604, 0.3551, 0.1641], ["S", "8f", 0.1367, 0.1338, 0.8476], ["S", "8f", 0.1761, 0.1528, 0.5902]], "relaxed_in": "r²SCAN", "starting_structure": "a guess, made by putting other elements into another crystal's structure, and relaxing or resizing it with learned potentials"}, "ground_state": {"method": "r²SCAN", "program": "our DFT code", "energy_above_hull_meV_per_atom": 57, "magnetic_order": "none"}, "notes_on_the_results": {"notes": ["Part of As 4p lies far down, among the s bands, which pull its lower mark down to −12.4 eV, and can pull its centre too, which comes out at −5.49 eV, so neither is given as a value.", "The remaining notes are on the crystal's structure and ground state.", "Another structure of this formula, one from the Materials Project in space group I-43m, lies 6 meV per atom below the crystal."]}, "run_times": {"this_property": ["Our DFT code, r²SCAN single point with density of states (28 atoms, 5×5×5 k-mesh, 11×11×11 k-mesh for the density of states): 9.4 min on 16 vCPUs (Intel Xeon)."]}}